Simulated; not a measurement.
{"step": "NiCp2* → Ni(cyclo[CCHCHCHCH])(Cp)* + H*", "abbreviations": {"Cp": "cyclopentadienyl, C5H5"}, "face": "Ni₂Al₃(10-11)", "about": "Part of a network of reactions for the thermal atomic layer deposition of Ni2Al3 on itself. The slab was cut from the crystal at rev-vdW-DF2's lattice (a = 4.023, c = 4.895 Å), and is 8.5 Å thick, with its lowest 56% of atoms held and Al outermost. In rev-vdW-DF2 it had the lowest surface energy of 27 endings of 9 low-index faces that aren't polar, each in its smallest cell, at chemical potentials midway between those of the film's equilibria with its two neighbouring solids. In rev-vdW-DF2's tests of this slab with Cl, CO and an adatom, a finer k-mesh than the energies' moved an energy of adsorption by up to 0.01 eV (0.9%), a wider cell (where the site was the same) by 0.01 eV (0.9%), and more held layers by 0.04 eV (2.9%), where the percentages are of those energies' mean size.", "method": "Plane-wave PAW DFT in our DFT code. rev-vdW-DF2 made the structures and vibrations, from starts that learned potentials proposed, and r²SCAN+rVV10, optB88-vdW and RPBE are single points on those structures. optB88-vdW is close kin to rev-vdW-DF2, so their agreement shows little, and RPBE has no dispersion, so it binds large fragments too weakly. A star marks what is adsorbed. Each fragment is alone in its cell on a clean face, where a film that grows is crowded and rough. Energies are electronic, with no zero-point energy unless they say so. The slab is Al96Ni48, with its lowest 80 atoms held, in a cell of 1.93 nm² by 30 Å, with a dipole correction. Its k-mesh is 2×2 shifted for structures and 3×3 for energies, which are extrapolated from a Gaussian smearing of 0.2 eV. Each energy had a search for lower electronic states. rev-vdW-DF2's also tested for a magnet, and the other methods have spin only where it found one. Wavenumbers are with the slab held still, so by the reduced mass the stretch of a bond to one of its atoms is too low, by up to about half where that atom is much the lighter. Reactants and products are each at their lowest found, and apart, from runs that aren't among those timed here. For a metal complex that any cycle doses, a whole silane, H2, O2, O3 and N2O, that is only among the forms in which it lands from the gas. Free molecules and solids were relaxed in rev-vdW-DF2 too, in cells and meshes of their own, and each method has one cutoff for them and the slab. Atoms count as bonded within 1.22 times the sum of their covalent radii plus 0.1 Å, and hollows of different stacking aren't told apart.", "search": "The learned potential PET-MAD began 18 scans and 40 guesses with the bonds half made, and refined the lowest, which it also tried at 24 other places. Another learned potential climbed from 32 copies of the lowest tops. DFT tried 3 of the lowest paths, and a lower one may exist. Moves between sites and conformers are taken to be faster than the step. One calculator jumped between all these structures, which is the likely cause of any warning on its trajectory's energy.", "known_errors": ["Against 15 barriers of small molecules on Ru, Rh, Ir and NiAl, derived from measurements (three are those of functionals that match molecular beams, one of them RPBE), the mean absolute error was 0.41 eV (46% of the mean size) in rev-vdW-DF2, 0.50 (55%) in r²SCAN+rVV10, 0.35 (39%) in optB88-vdW and 0.16 (18%) in RPBE. On average rev-vdW-DF2 put the 7 from the gas 0.56 eV (77%) too low, the 5 splittings on the surface 0.29 eV (31%) too low and the 3 recombinations 0.28 eV (22%) too high. In rev-vdW-DF2, 29 differences between them of over 0.2 eV (0.87 on average) were 58% off, and 86% had the right sign. So rev-vdW-DF2 missed our pass mark (0.2 eV and 25%, with differences under 50% off and 85% right in sign). RPBE met it. Trends between faces are barely tested. No measured case had a halogen, a precursor or a large ligand, or was on Mo or a silicide.", "In all 26 whole reactions that were checked against tabulated enthalpies (of metal halides, carbonyls and RuO₄), all four methods put the way from the gaseous precursor to the film too far uphill, by a mean 1.6 to 1.9 eV a molecule (47% to 57% of the mean size). Their spread doesn't show this error, and how it's shared among the steps is unknown.", "A random 162 steps were searched again on PET-MAD alone, about three times as hard and from another seed. In rev-vdW-DF2 its top was over 0.1 eV lower (about 14% of a typical barrier) in 24, and that much higher in 11. Only 10 of the lower ones were converged saddles that lead to the products, and those were at most 0.5 eV lower.", "As a test of the program alone, VASP made r²SCAN+rVV10 single points on the same structures for 1099 steps of smaller fragments without spin. Its barriers differed from our DFT code's by a mean 0.004 eV (0.6% of their mean size), and by at most 0.03."], "outcome": "The top is a saddle that was converged on DFT's forces, with a negative curvature along its mode. DFT relaxations from its two sides gave the structures before and after it. Those could stop at 0.05 eV/Å, so either may be a shelf and no true minimum.", "top_above_the_reactants_eV": {"rev-vdW-DF2": 1.35, "r²SCAN+rVV10": 1.42, "optB88-vdW": 1.33, "RPBE": 1.38, "range": "0.09 eV, 7% of their mean size (0.09 eV without RPBE)"}, "top_above_the_free_molecule_eV": {"rev-vdW-DF2": -0.55, "r²SCAN+rVV10": -0.18, "optB88-vdW": -0.63, "RPBE": 0.54, "range": "1.17 eV, 246% of their mean size (0.45 eV without RPBE)", "signs": "differ, but only by RPBE's"}, "reaction_energy_eV": {"rev-vdW-DF2": -2.39, "r²SCAN+rVV10": -2.48, "optB88-vdW": -2.47, "RPBE": -1.8, "range": "0.68 eV, 30% of their mean size (0.09 eV without RPBE)", "signs": "agree"}, "rates": {"about": "By transition-state theory, at kT/h over the highest in free energy of the top and the two sides, with no tunnelling, diffusion or count of equivalent paths. Where two fragments meet, a constant is per site, and is to be multiplied by both coverages. The adsorbate's atoms vibrate harmonically on a rigid slab, with imaginary modes and those under 50 cm⁻¹ raised to that, which understates the entropy of what is loosely bound.", "°C": [200, 300, 400], "forward": {"rev-vdW-DF2_zero_point_change_to_the_top_eV": -0.18, "rev-vdW-DF2_prefactor_over_the_top_at_300_°C_per_s": "8.5e+12", "log10_rate_constant_per_s": {"rev-vdW-DF2": [0.3, 2.6, 4.2], "r²SCAN+rVV10": [-0.3, 2.0, 3.7], "optB88-vdW": [0.6, 2.8, 4.4], "RPBE": [0.0, 2.3, 4.0], "range": [0.9, 0.8, 0.7], "range_without_RPBE": [0.9, 0.8, 0.7]}}, "backward": {"rev-vdW-DF2_zero_point_change_to_the_top_eV": 0.0, "rev-vdW-DF2_prefactor_over_the_top_at_300_°C_per_s": "2.3e+13", "log10_rate_constant_per_s": {"rev-vdW-DF2": [-26.5, -19.6, -14.7], "r²SCAN+rVV10": [-28.2, -20.9, -15.8], "optB88-vdW": [-27.1, -20.0, -15.1], "RPBE": [-20.6, -14.6, -10.5], "range": [7.6, 6.3, 5.3], "range_without_RPBE": [1.7, 1.3, 1.1]}}, "from_the_gas": {"about": "Of an ideal gas that is trapped at every collision, and then either leaves or takes this step, on 15 sites a nm².", "collisions_per_site_and_s_at_10_Pa": [5900.0, 5300.0, 4900.0], "log10_chance_per_collision": {"rev-vdW-DF2": [0.0, -0.1, -0.3], "r²SCAN+rVV10": [-2.0, -2.5, -2.8], "optB88-vdW": [0.0, 0.0, -0.1], "RPBE": [-9.7, -8.8, -8.2], "range": [9.7, 8.8, 8.1], "range_without_RPBE": [2.0, 2.5, 2.7]}}}, "in_rev-vdW-DF2": {"apart": {"NiCp2*": "C to 1 Al (×2)", "Ni(cyclo[CCHCHCHCH])(Cp)*": "Ni to 4 Al; C to 1 Al (×4)", "H*": "H to 1 Al"}, "along_the_path": {"before": {"eV_against_the_top_on_the_structures_mesh": -1.34, "parting_C10–H11_Å": 1.1, "bonded": "C to 1 Al (×2)"}, "top": {"eV_against_the_top_on_the_structures_mesh": 0.0, "parting_C10–H11_Å": 1.75, "bonded": "C to 1 Al (×2); H to 1 Al"}, "after": {"eV_against_the_top_on_the_structures_mesh": -0.85, "parting_C10–H11_Å": 3.28, "bonded": "C to 1 Al (×2); H to 1 Al"}}, "at_the_top": {"bonds_to_the_slab_Å": {"C8–Al(s)": [2.08], "C10–Al(s)": [2.0], "H11–Al(s)": [1.76]}, "own_bonds_Å": {"Ni1–C2": 2.08, "Ni1–C4": 1.91, "C2–C4": 1.45, "Ni1–C6": 2.05, "C4–C6": 1.43, "C6–C8": 1.49, "C2–C10": 1.44, "C8–C10": 1.51, "Ni1–C12": 2.15, "Ni1–C14": 2.13, "C12–C14": 1.41, "Ni1–C16": 2.07, "C14–C16": 1.45, "Ni1–C18": 2.1, "C16–C18": 1.43, "Ni1–C20": 2.09, "C12–C20": 1.44, "C18–C20": 1.43}, "bader_charge_e": -1.57, "bader_charges_e": {"Ni1": 0.58, "C2": -0.13, "C4": -0.12, "C6": -0.1, "C8": -0.53, "C10": -0.58, "C12": -0.1, "C14": -0.1, "C16": -0.12, "C18": -0.11, "C20": -0.12}, "work_function_eV": {"clean": 3.88, "with_it": 3.77}, "largest_move_of_a_slab_atom_Å": 0.29, "wavenumbers_cm-1": "960i 30 38 45 65 76 119 145 174 217 270 300 309 351 390 437 553 566 580 603 702 745 762 768 778 796 805 810 820 844 849 861 869 885 948 978 996 1002 1033 1034 1038 1048 1106 1112 1161 1189 1241 1282 1310 1322 1331 1366 1392 1423 2837 3078 3085 3103 3124 3131 3141 3145 3157", "structure_Å": "Ni1 0.00 0.00 4.55; C2 1.06 -1.06 3.11; H3 2.13 -1.25 3.23; C4 0.04 -1.78 3.85; H5 0.20 -2.61 4.53; C6 -1.20 -1.21 3.41; H7 -2.18 -1.51 3.80; C8 -1.01 -0.53 2.10; H9 -1.53 0.46 2.07; C10 0.49 -0.40 1.96; H11 0.72 1.32 1.75; C12 0.97 0.79 6.30; H13 1.83 0.37 6.80; C14 -0.39 0.51 6.59; H15 -0.76 -0.17 7.35; C16 -1.20 1.27 5.67; H17 -2.29 1.27 5.63; C18 -0.34 2.05 4.84; H19 -0.64 2.73 4.05; C20 1.00 1.71 5.20; H21 1.90 2.10 4.72; Al(s) -1.62 -1.10 0.20; Al(s) 1.27 -0.61 0.13; Al(s) 0.60 2.18 0.23"}}, "notes": ["NiCp2* is taken as it lands from the gas, with no full bond from its Ni to the slab. A form with one may be much lower, and may be the one in which it lands on another face.", "Whatever has over nine atoms other than H is in a wider cell than the rest. Each energy is taken against its own cell's clean slab."], "run_times": ["a search for a fragment's poses with the learned potential PET-MAD (165 atoms): 1,894 s on 16 vCPUs (AMD EPYC).", "a search for a step's saddles with the learned potential PET-MAD (165 atoms): 3,414 s on 16 vCPUs (Intel Xeon).", "rev-vdW-DF2 search for a saddle and its ends in our DFT code, with the learned potential PET-MAD choosing the steps, 2 runs (165 atoms): 1,883 to 7,491 s each on 16 vCPUs (AMD EPYC, Intel Xeon).", "rev-vdW-DF2 relaxation of a slab in our DFT code (144 atoms): 128 s on 16 vCPUs (Intel Xeon).", "a run of our DFT code that needed more memory, 2 runs (144 to 165 atoms): 335 to 572 s each on 16 vCPUs (Intel Xeon).", "rev-vdW-DF2 single point on a slab in our DFT code, with a search for lower electronic states, 2 runs (144 to 165 atoms): 515 to 580 s each on 32 vCPUs (AMD EPYC, Intel Xeon).", "r²SCAN+rVV10 single point on a slab in our DFT code, with a search for lower electronic states, 2 runs (144 to 165 atoms): 336 to 364 s each on 16 vCPUs (AMD EPYC, Intel Xeon).", "optB88-vdW single point on a slab in our DFT code, with a search for lower electronic states, 2 runs (144 to 165 atoms): 134 to 301 s each on 16 vCPUs (Intel Xeon).", "RPBE single point on a slab in our DFT code, with a search for lower electronic states, 2 runs (144 to 165 atoms): 268 to 365 s each on 16 vCPUs (Intel Xeon).", "rev-vdW-DF2 single point on a slab in our DFT code, with a search for lower electronic states (144 atoms): 91 s on 16 vCPUs (Intel Xeon).", "searches for saddles and their ends with a learned potential, and not DFT (165 atoms): 28 s on one shared H100.", "rev-vdW-DF2 force constants of an adsorbate by finite differences in our DFT code, 4 runs (165 atoms): 1,551 to 3,324 s each on 16 vCPUs (Intel Xeon)."]}